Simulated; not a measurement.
{"formula": "C5H11CuN3O3", "space_group": "P-1", "property": "band gap", "method": {"name": "HSE06, without phonons or spin–orbit coupling", "program": "dft", "known_error": "In our tests on nine magnetic oxides of copper, HSE06's gap was always wider than the measured one, by 1.4 eV on average."}, "notes": ["Excitations within a partly filled d shell can absorb light far below this gap.", "Coordinates of k are in the reciprocal axes of the conventional cell.", "The remaining notes are on the crystal's structure and ground state.", "r²SCAN binds monovalent Cu in oxides too weakly against divalent Cu and the metal, by about 0.1 eV for each Cu atom in our test against measurement. So it makes Cu₂O unstable against CuO and Cu, though the real one is stable.", "r²SCAN+rVV10 can choose the wrong magnetic order, or give one to a crystal that really has none."], "structure": {"cell": {"a": 3.674, "b": 7.447, "c": 14.297, "alpha": 97.8, "beta": 90.3, "gamma": 98.56}, "sites": [["Cu", "2i", 0.1308, 0.4144, 0.4048], ["C", "2i", 0.2008, 0.3615, 0.2031], ["C", "2i", 0.221, 0.2408, 0.5787], ["C", "2i", 0.2304, 0.3086, 0.0354], ["C", "2i", 0.368, 0.1265, 0.2758], ["C", "2i", 0.4633, 0.122, 0.8301], ["O", "2i", 0.1115, 0.3849, 0.5375], ["O", "2i", 0.1538, 0.4235, 0.1192], ["O", "2i", 0.4739, 0.9587, 0.2637], ["N", "2i", 0.1333, 0.4715, 0.278], ["N", "2i", 0.307, 0.1976, 0.1977], ["N", "2i", 0.3383, 0.1973, 0.3637], ["H", "2i", 0.0143, 0.1165, 0.5688], ["H", "2i", 0.0552, 0.5888, 0.2618], ["H", "2i", 0.0568, 0.175, 0.0296], ["H", "2i", 0.17, 0.3809, 0.9772], ["H", "2i", 0.275, 0.28, 0.6546], ["H", "2i", 0.2543, 0.0328, 0.863], ["H", "2i", 0.2835, 0.8508, 0.1269], ["H", "2i", 0.3694, 0.2513, 0.8221], ["H", "2i", 0.4824, 0.2067, 0.55], ["H", "2i", 0.4096, 0.1144, 0.4092], ["H", "2i", 0.5177, 0.2885, 0.0353]], "relaxed_in": "r²SCAN+rVV10", "starting_structure": "a measured one from the Crystallography Open Database"}, "values": {"band_gap_eV": 4.44, "gap_type": "indirect, but nearly direct", "valence_top_at": "zone-boundary point k = (0, 0, 0.5)", "conduction_bottom_at": "zone-boundary point k = (0, 0.5, 0)", "least_direct_gap_eV": 4.47, "least_direct_gap_at": "zone-boundary point k = (0, 0, 0.5)", "sizes_of_the_largest_moments_within_atomic_spheres_μB": {"Cu": 0.72}}, "ground_state": {"method": "r²SCAN+rVV10", "program": "dft", "energy_above_hull_meV_per_atom": 234, "band_gap_eV": 2.05, "magnetic_order": "antiferromagnetic"}, "notes_on_the_results": {"notes": ["The remaining notes are on the crystal's structure and ground state.", "Its volume ends 9% smaller than in the measured structure from which it began. The calculation leaves out thermal and zero-point expansion."]}, "run_times": {"this_property": ["HSE06 single point with band energies (46 atoms, 24 k-points, bands at 7 k-points, spin-polarised): 6.4 min on 16 vCPUs (Intel Xeon)."]}}